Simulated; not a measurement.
{"formula": "RaSb2F12", "space_group": "C2", "property": "electric field gradients and quadrupole couplings", "method": {"name": "r²SCAN+rVV10", "program": "dft", "known_error": "In our tests on 74 crystals, 83 quadrupole couplings of various elements lay typically 10% from the measured ones, and within 25% four times in five, though small ones can be far off."}, "notes": ["The gradients are for atoms at rest. Vzz is the tensor's principal value of largest size. A coupling is the size of eQVzz/h, for the isotope's tabulated quadrupole moment Q (Stone, IAEA, INDC(NDS)-0833, 2021). A site's number counts its element's sites in the structure's order.", "Spin–orbit coupling is left out, which can move the gradients at and beside Sb. In our tests it moved some heavy elements' by next to nothing, and Bi's in Bi₂Se₃ by over half.", "We haven't compared a gradient at Ra with measurement, so the known error doesn't cover it.", "The remaining notes are on the crystal's structure and ground state.", "Nearly all the compounds of Ra from which the hull is built are copies of like elements' compounds, so a missing competing phase is likelier than usual.", "The gap of a halide in r²SCAN+rVV10 is typically 25 to 35% too narrow, by our tests."], "values": {"sites": {"Ra": {"Vzz_1e21_V_per_m2": 7.28, "asymmetry": 0.8}, "Sb": {"Vzz_1e21_V_per_m2": 2.19, "asymmetry": 0.78, "Vzz_axis": "at 71° to its shortest bond (to F)", "isotope": "121Sb", "quadrupole_coupling_size_MHz": 28.8, "highest_NQR_line_MHz": 7.9}, "F1": {"Vzz_1e21_V_per_m2": 13.7, "asymmetry": 0.2}, "F2": {"Vzz_1e21_V_per_m2": 17.2, "asymmetry": 0.05}, "F3": {"Vzz_1e21_V_per_m2": 15.3, "asymmetry": 0.12}, "F4": {"Vzz_1e21_V_per_m2": 17.8, "asymmetry": 0.0}, "F5": {"Vzz_1e21_V_per_m2": 12.3, "asymmetry": 0.3}, "F6": {"Vzz_1e21_V_per_m2": 14.8, "asymmetry": 0.12}}}, "structure": {"cell": {"a": 4.987, "b": 9.894, "c": 9.735, "beta": 100.08}, "sites": [["Ra", "2a", 0, 0, 0], ["Sb", "4c", 0.0182, 0.2987, 0.7314], ["F", "4c", 0.0821, 0.4415, 0.1501], ["F", "4c", 0.1491, 0.1529, 0.6426], ["F", "4c", 0.1788, 0.9108, 0.2805], ["F", "4c", 0.2117, 0.3661, 0.4236], ["F", "4c", 0.2378, 0.2385, 0.9073], ["F", "4c", 0.244, 0.691, 0.7912]], "relaxed_in": "r²SCAN+rVV10", "starting_structure": "a guess, made by putting other elements into another crystal's structure, with its cell estimated from like compounds, by learned potentials and a fit to DFT's volumes"}, "ground_state": {"method": "r²SCAN+rVV10", "program": "dft", "energy_above_hull_meV_per_atom": 0, "magnetic_order": "none"}, "notes_on_the_results": {"notes": ["By Löwdin's projections, Sb's p orbital along the axis of Vzz holds 0.49 electrons, and the two across it 0.49 each on average. These counts move charge from anions to cations, so they compare only between sites with like neighbours, and to about 0.03 electron. In our tests an imbalance of under 0.2 electron followed the gradient poorly.", "The remaining notes are on the crystal's structure and ground state.", "The crystal's relaxation began in space group P1 with 15 atoms in the primitive cell, and ended within 0.03 Å of the higher symmetry of space group C2."]}, "run_times": {"this_property": ["r²SCAN+rVV10 single point with electric field gradients (15 atoms, 192 k-points): 45 s on 16 vCPUs (Intel Xeon).", "r²SCAN+rVV10 single point (15 atoms, 192 k-points): 24 s on 16 vCPUs (AMD EPYC).", "Together these used 18 vCPU-minutes."]}}